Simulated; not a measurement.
{"formula": "Li6Nb2O7", "space_group": "P-1", "property": "dielectric response", "method": {"name": "r²SCAN perturbation theory, at 0 K", "program": "dft", "known_error": "In our tests against measurements, in r²SCAN, electronic permittivities under 5, in transition metals' compounds, were typically 10% off (4 crystals)."}, "notes": ["In our tests on crystals that have gaps under 1.5 eV and no Pb or Bi, the electronic permittivity was up to 40% off.", "The indices and the reflectance, at normal incidence, hold well below the gap and above the vibrations, and the polarisability is by Clausius and Mossotti's relation. A single permittivity is a mean over directions, and the single index and the reflectance follow from the mean electronic permittivity. The principal indices are listed lowest first, and the birefringence is their spread.", "Tensors have x along a and y in the plane of a and b, and a Born tensor is that of the atom at its site's listed position, with a row for each direction of the field. An element's sites are numbered in the structure's order.", "The listed frequencies are harmonic, at Γ and transverse, with each degenerate set given once, and a negative one is imaginary. Stability away from Γ wasn't calculated."], "caution": "Some of these results are doubtful; see the notes after them.", "structure": {"cell": {"a": 5.154, "b": 5.253, "c": 5.937, "alpha": 85.35, "beta": 70.21, "gamma": 76.77}, "sites": [["Li", "2i", 0.2507, 0.5789, 0.4518], ["Li", "2i", 0.2565, 0.1155, 0.1548], ["Li", "2i", 0.3135, 0.1348, 0.688], ["Nb", "2i", 0.2732, 0.6286, 0.9397], ["O", "1a", 0, 0, 0], ["O", "2i", 0.0015, 0.4837, 0.2298], ["O", "2i", 0.4698, 0.7561, 0.1458], ["O", "2i", 0.4877, 0.7522, 0.6389]], "relaxed_in": "r²SCAN", "starting_structure": "a calculated one from the Open Quantum Materials Database"}, "values": {"static_permittivity": null, "electronic_permittivity": 4.68, "ionic_permittivity": null, "refractive_index": 2.16, "principal_refractive_indices": [1.896, 2.013, 2.529], "birefringence": 0.633, "reflectance_below_the_gap": 0.135, "electronic_polarisability_Å3_per_formula_unit": 19.4, "static_permittivity_tensor": null, "electronic_permittivity_tensor": [[5.9, -0.97, 0.05], [-0.97, 4.48, -0.21], [0.05, -0.21, 3.67]], "born_charges_e": [{"site": "Li1", "mean": 1.06, "tensor": [[1.02, 0.01, 0.11], [0, 0.63, -0.02], [0.08, 0.21, 1.54]]}, {"site": "Li2", "mean": 1.03, "tensor": [[1.12, 0.04, 0.05], [0.03, 1.35, 0.03], [0.04, -0.01, 0.63]]}, {"site": "Li3", "mean": 1.13, "tensor": [[0.92, 0.09, -0.04], [0.12, 1.21, -0.04], [-0.06, -0.11, 1.25]]}, {"site": "Nb", "mean": 4.22, "tensor": [[4.29, -0.09, -1.65], [0.01, 4.45, -0.08], [-0.74, -0.53, 3.94]]}, {"site": "O1", "mean": -2.68, "tensor": [[-2.24, 2.49, 0.86], [1.31, -4.83, -0.61], [0.23, -0.05, -0.96]]}, {"site": "O2", "mean": -2.34, "tensor": [[-3.33, -0.92, 0.72], [-0.22, -1.34, 0.28], [0.2, 0.18, -2.33]]}, {"site": "O3", "mean": -1.63, "tensor": [[-1.38, -0.31, -0.01], [-0.34, -2.06, -0.47], [-0.12, -0.27, -1.44]]}, {"site": "O4", "mean": -2.15, "tensor": [[-1.52, -0.06, 0.38], [-0.26, -1.81, 0.6], [0.5, 0.56, -3.12]]}], "infrared_active_frequencies_cm-1": [-50, 182, 208, 256, 263, 277, 293, 315, 361, 373, 411, 416, 437, 463, 482, 496, 517, 529, 571, 621, 678], "permittivity_that_each_adds": null, "other_optical_frequencies_cm-1": [126, 187, 253, 258, 267, 282, 314, 333, 351, 375, 403, 438, 444, 458, 470, 483, 518, 529, 579, 611, 741], "highest_polar_longitudinal_frequency_cm-1": 818}, "ground_state": {"method": "r²SCAN", "program": "dft", "energy_above_hull_meV_per_atom": 66, "magnetic_order": "none"}, "notes_on_the_results": {"notes": ["The least direct gap is only 0.57 eV in r²SCAN, whose gaps are usually too narrow, so the electronic permittivity and the figures that follow from it may be too large. In our tests r²SCAN's ε∞ was 7% above measurement in GaAs, but 29% in Cu₂O, whose band edge has d states.", "The static permittivity is too unsure to count as a result. A vibration at Γ is imaginary, at 50i cm⁻¹, so in r²SCAN the crystal would distort, unless zero-point motion or heat holds it. The ions' response holds only at a minimum. Moving the atoms along the vibration at 50i cm⁻¹ would lower the space group to P1. From the electrons and the real vibrations alone, the static permittivity would be principal values of 9.34, 13.0 and 17.4, with a mean of 13.3.", "The lowest optical vibration's kinetic energy is 78% Li and 20% O, and the highest one's 92% O.", "By site, the lowest vibration's kinetic energy is 76% Li1 and 13% O4.", "The structure's symmetry forbids piezoelectricity.", "The remaining notes are on the crystal's structure and ground state.", "In r²SCAN, a gap as narrow as this crystal's is often half the real one, or less."]}, "run_times": {"this_property": ["r²SCAN DFPT Γ-point phonons, permittivity and Born charges with their ground state (15 atoms, 280 k-points, further k-points of its own for the field's response): 3.1 min on 16 vCPUs (AMD EPYC)."]}}